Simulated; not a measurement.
{"title": "Co-reactant's ligand exchange, on α-cristobalite SiO₂(101) with 4.9 single silanols per nm²: first WF₆ binds at O–H and loses F as HF; and in this step MeNH₂ replaces the grafted group's F with NHMe, releasing HF", "sort": "co-reactant's ligand exchange", "process": "Steps of this sort occur in a co-reactant's half-cycle of atomic layer deposition. These molecules and this surface are one of many combinations that were calculated for comparison, and need not be a working process.", "equation": "O–WF₅* + MeNH₂ → O–WF₄(NHMe)* + HF", "notation": "A star marks what is bound to the surface. The atoms before a grafted atom count the surface's hydrogens that its ligands have taken, and it may be bonded to more.", "surface": "α-cristobalite SiO₂(101) with 4.9 single silanols per nm², carrying the product of O–H* + WF₆ → O–WF₅* + HF. Its W atom is bonded to one O of the face's own", "molecules": ["WF₆, tungsten hexafluoride", "MeNH₂, methylamine", "HF, hydrogen fluoride"], "series": [{"series": "on α-cristobalite SiO₂(101) with 4.9 single silanols per nm²: first WF₆ binds at O–H and loses F as HF; and in this step HY replaces the grafted group's F with Y, releasing HF", "what_changes": "the molecule HY", "here": "MeNH₂"}], "method": {"slab": "The slab was cut from the bulk crystal, with two sheets of tetrahedra. Its lowest layers are held at the bulk's places, and their cut bonds are capped with H. Its top was annealed with the learned potential PET-MAD-S 1.6, and r²SCAN+rVV10 then chose among several forms. The cell has r²SCAN+rVV10's own lattice constants. For this record DFT relaxed all but the 40 held atoms of the slab's 117 (WSi₃₂H₁₅O₆₄F₅), in a periodic cell of 12.86 by 12.86 Å at 99° (1.63 nm²) that is 25 Å high. Any DFT that went into making the slab beforehand, as for its lattice constants, was done in our DFT code, another plane-wave PAW code.", "dft": "Plane-wave PAW DFT in VASP 6.6.1, with a cutoff of 500 eV, the Γ point alone, Gaussian smearing of 0.01 eV and a dipole correction. Each gas is one molecule in a box, at the same cutoff. The PAW datasets are VASP's C_GW_new, F_GW_new, H_GW, N_GW_new, O_GW_new, Si and W_sv_GW, whose projectors are applied in real space on slabs. Structures were converged on r²SCAN+rVV10's own forces, to 0.03 eV/Å unless a doubt says otherwise, by our optimiser, in which a learned potential only chooses the next point. Each energy is then a single point from a fresh start, with its total moment held at a whole number. Where a closed shell on a slab had orbitals that polarise easily, or a narrow gap, a start with opposed moments was tried too, and a triplet if that won, if the gap was narrow or, in r²SCAN+rVV10, if one atom had filled and empty levels close together. A molecule with a small gap was tried at other total moments. Other methods began from r²SCAN+rVV10's moments, and on a slab kept an open shell's total. The lowest state is given, and that search can miss a lower one. The values in HSE06-D3(BJ), rev-vdW-DF2 and RPBE are such single points on r²SCAN+rVV10's structures, and not those methods' own minima or saddles. RPBE has no dispersion term, so can put a state that dispersion binds, as it does a large adsorbed molecule, far too high. Short launches in RPBE start each run, seed its spins, and print the charges of r²SCAN+rVV10's orbitals, which they then hold still. Their energies and forces, of which VASP can warn, aren't used.", "search": "Paths were searched with the potential PET-MAD (PET-MAD-S 1.6, learned from r²SCAN without spin), with D3(BJ) added. From 8 choices of reacting atoms it relaxed 224 poses with the bonds half made, tried to climb from 35 of them to saddles, and drove the bonds from 20 other starts, and found 48 paths, repeats included. The choices were of these sorts: at the grafted W, with the molecule's hydrogen going straight to the F; at the grafted W, with the molecule's proton passed on by an OH bonded to one Si. A second learned potential made 175 further searches for saddles and relaxed 200 poses of the adsorbed gas. The path that is given began as the second potential's proposal. 10 of the lowest paths were then tried in DFT. The record gives one that runs downhill from the gas if there is one, and otherwise the lowest, preferring those without side reactions. Each saddle has a negative curvature in DFT, and was followed down on both sides. A lower path, or another reaction altogether, may exist. Any barrier between the gas and the path's start wasn't searched for in DFT.", "clusters": "A value “on a cluster” is the slab's in HSE06-D3(BJ), plus the named method's less HSE06-D3(BJ)'s on CH10F5NO2SiW, which is cut from each structure around the reacting atoms, with H on its 4 cut bonds. A gas is its own cluster. Those runs are PySCF's, all-electron and scalar-relativistic (X2C), with density fitting and no counterpoise correction. The functionals are in x2c-TZVPPall with added diffuse functions, and the VV10 and rVV10 terms are evaluated on densities that were converged without them. Whatever the cluster leaves out, such as most of a molecule's binding by dispersion, stays the hybrid's. In six other cases, ωB97M-V's values on a cluster lay a mean 0.07 eV (6%) from its values on the whole slab in our DFT code, mostly binding more, and 0.19 eV (25%) for one adsorption.", "zero_point_terms": "They are harmonic, from the vibrations of 17 atoms at and around the reacting bonds, with all the others held. Each is for r²SCAN+rVV10's own states, and needn't suit a method whose value is between others. DFT's are from central differences of 0.03 Å, which soften the turning of an X–H, so that a free H₂'s or HF's reads up to about 200i cm⁻¹. "}, "known_errors": ["This sort of step missed our check against measurements. Against 4 measured apparent activation energies, of silanes with silica's OH and of water with Al–CH₃, with zero-point terms added, r²SCAN+rVV10 was off by 0.27 eV on average (31% of their mean size), and too low in 2. On the same structures the error was 0.26 eV (30%) in HSE06-D3(BJ), 0.28 eV (33%) in rev-vdW-DF2, 0.48 eV (56%) in RPBE. Of 5 differences over 0.3 eV between those cases, r²SCAN+rVV10 had the right sign in 3, and was off by 0.45 eV (55%) on average. One reference was measured in supercritical CO₂, and one is our slope through two measured rates. No barrier of a metal precursor, or on a nitride, was checked. As a rough test of energies, one molecule's ligand exchanges in r²SCAN+rVV10 released this share of a whole cycle's measured heat, which includes the film's condensation: 72% for Al₂O₃. These checks, and any counts of repeated searches, are from calculations in our DFT code, another code. On our DFT code's structures for 81 cases, VASP's barriers and energies differed from that code's by a mean 0.016 eV in r²SCAN+rVV10 (1.4% of their mean size), by 0.009 eV or less in HSE06-D3(BJ) and RPBE (under 1%), and by 0.031 eV in rev-vdW-DF2 (3%). In the 38 quickest of 64 cases that were repeated whole, r²SCAN+rVV10's values differed by a median 0.013 eV (1%). But three of those searches ended with another path or site, and had values up to fourfold, or 1.5 eV, apart.", "In 97 random steps of this kind, searched with one potential, a second search with twice the tries found a path more than 0.1 eV lower, or one with no barrier, in 16, where barriers averaged 0.9 eV. Three slower ones hadn't ended, and neither search can find a mechanism that wasn't among its routes.", "In our DFT code, a finer k-mesh moved barriers and reaction energies by under 0.01 eV on average (under 1%), and by 0.17 eV at most.", "Energies are electronic ones, extrapolated to no smearing, with no zero-point, thermal or entropy terms and no spin–orbit coupling. They hold for this slab and coverage, and the slab's size wasn't varied for this case."], "doubts": ["Some of these results are doubtful; see the notes after them."], "reacting_bonds": {"site_and_mechanism": "at the grafted W, with the molecule's proton passed on by an OH bonded to one Si", "bonds_to_form": ["W112–N119", "H123–O98", "H102–F115"], "bonds_to_break": ["N119–H123", "O98–H102"], "bonds_free_to_break_or_stay": ["W112–F115"]}, "outcome": "Two saddles were found on the path. The path's largest rise is from the adsorbed complex to the products apart.", "values": [{"quantity": "barrier", "definition": "The energy of saddle 1 less that of the adsorbed complex. It's the path's largest rise from a minimum to a later saddle. The path itself starts 0.28 eV above the latter, and no barrier between those two was calculated. In ωB97M-V on a cluster, another of the path's saddles or minima gives a larger value, which is the one given.", "eV": null}, {"quantity": "saddle's energy from the gas", "definition": "The energy of saddle 1 less that of the reactants apart. It's negative where the saddle lies below the gas's level. In ωB97M-V on a cluster, another of the path's saddles or minima gives a larger value, which is the one given.", "eV": {"r²SCAN+rVV10": -0.1, "HSE06-D3(BJ)": -0.05, "rev-vdW-DF2": 0.01, "RPBE": 0.5, "ωB97M-V on a cluster": -0.05}, "agreement": "The slab's 3 methods with dispersion lie on both sides of zero, and span 0.11 eV. RPBE, without dispersion, has the opposite sign to r²SCAN+rVV10.", "zero_point_term_to_add_eV": {"r²SCAN+rVV10": 0.07}}, {"quantity": "reverse barrier, out of an earlier well", "definition": "The energy of saddle 1 less that of intermediate 1. It's the largest such rise on the way back from the path's end. Intermediate 1 comes before the step's own change is complete, and from the path's end back to it the largest rise is only 0.20 eV in r²SCAN+rVV10.", "eV": {"r²SCAN+rVV10": 0.94, "HSE06-D3(BJ)": 0.83, "rev-vdW-DF2": 0.88, "RPBE": 0.53, "ωB97M-V on a cluster": 0.88}, "agreement": "The slab's 3 methods with dispersion span 0.11 eV, or 12% of r²SCAN+rVV10's value.", "zero_point_term_to_add_eV": {"r²SCAN+rVV10": -0.08}}, {"quantity": "largest rise", "definition": "Each method's own largest rise from one state to a later one, between the reactants and the products, among the states that it calculated. In r²SCAN+rVV10 it's from the adsorbed complex to the products apart.", "eV": null}, {"quantity": "adsorption energy", "definition": "The energy of the adsorbed complex less that of the reactants apart. It's negative where the gas binds, before it reacts. Only places near the reacting sites were searched.", "eV": {"r²SCAN+rVV10": -1.1, "HSE06-D3(BJ)": -0.95, "rev-vdW-DF2": -0.93, "RPBE": -0.04, "ωB97M-V on a cluster": -1.02}, "agreement": "The slab's 3 methods with dispersion agree on the sign, and span 0.17 eV, or 15% of r²SCAN+rVV10's value. RPBE, without dispersion, has the same sign as r²SCAN+rVV10.", "zero_point_term_to_add_eV": {"r²SCAN+rVV10": 0.15}}, {"quantity": "reaction energy", "definition": "The energy of the products apart less that of the reactants apart. It's negative where the step releases energy. The surface after was relaxed from this path's end, and may not be in its lowest form.", "eV": {"r²SCAN+rVV10": 0.01, "HSE06-D3(BJ)": -0.11, "rev-vdW-DF2": -0.03, "RPBE": 0.42, "ωB97M-V on a cluster": -0.02}, "agreement": "The slab's 3 methods with dispersion lie on both sides of zero, and span 0.12 eV.", "zero_point_term_to_add_eV": {"r²SCAN+rVV10": -0.06}}, {"quantity": "reaction energy before anything leaves", "definition": "The energy of the path's end less that of the reactants apart.", "eV": {"r²SCAN+rVV10": -0.51, "HSE06-D3(BJ)": -0.55, "rev-vdW-DF2": -0.49, "RPBE": 0.25, "ωB97M-V on a cluster": -0.4}, "agreement": "The slab's 3 methods with dispersion agree on the sign, and span 0.06 eV, or 12% of r²SCAN+rVV10's value. RPBE, without dispersion, has the opposite sign to r²SCAN+rVV10.", "zero_point_term_to_add_eV": {"r²SCAN+rVV10": 0.02}}, {"quantity": "desorption energy of what leaves", "definition": "The energy of the products apart less that of the path's end. It includes the surface's relaxation afterwards, and no barrier to it was searched for.", "eV": {"r²SCAN+rVV10": 0.52, "HSE06-D3(BJ)": 0.44, "rev-vdW-DF2": 0.47, "RPBE": 0.17, "ωB97M-V on a cluster": 0.39}, "agreement": "The slab's 3 methods with dispersion agree on the sign, and span 0.08 eV, or 15% of r²SCAN+rVV10's value. RPBE, without dispersion, has the same sign as r²SCAN+rVV10.", "zero_point_term_to_add_eV": {"r²SCAN+rVV10": -0.08}}], "rate_constants": {"about": "log₁₀ of rates in s⁻¹ over one saddle at one site, by harmonic transition-state theory. Each takes its method's energies, and r²SCAN+rVV10's quantum vibrations of the atoms that the zero-point terms cover, with those under 50 cm⁻¹ raised to that. The spread is that of the methods with dispersion. It isn't the whole error, since tunnelling, other paths, anharmonic motion and the other atoms' entropy are left out. None is given where a barrier is too low for the theory, or from a molecule that the method binds by under 3kT. They haven't been checked against measurements, and aren't rates of growth or etching.", "tables": [{"of": "From the gas over saddle 1. It's for a free site and an ideal gas at 1 Torr, and holds while adsorbed molecules mostly desorb again. None is given where they would mostly fill the site. The products lie above this saddle, so the whole step can be far slower.", "rates": [{"celsius": 100, "log10_per_second": {"r²SCAN+rVV10": 1.2, "HSE06-D3(BJ)": 0.6, "rev-vdW-DF2": -0.2, "RPBE": -6.8, "ωB97M-V on a cluster": 0.7}, "spread_in_decades": 1.4}, {"celsius": 200, "log10_per_second": {"r²SCAN+rVV10": 1.2, "HSE06-D3(BJ)": 0.7, "rev-vdW-DF2": 0.0, "RPBE": -5.2, "ωB97M-V on a cluster": 0.8}, "spread_in_decades": 1.2}, {"celsius": 300, "log10_per_second": {"r²SCAN+rVV10": 1.2, "HSE06-D3(BJ)": 0.8, "rev-vdW-DF2": 0.2, "RPBE": -4.1, "ωB97M-V on a cluster": 0.9}, "spread_in_decades": 1.0}, {"celsius": 400, "log10_per_second": {"r²SCAN+rVV10": 1.2, "HSE06-D3(BJ)": 0.8, "rev-vdW-DF2": 0.4, "RPBE": -3.3, "ωB97M-V on a cluster": 0.9}, "spread_in_decades": 0.8}]}, {"of": "Backwards from intermediate 1 over saddle 1.", "rates": [{"celsius": 100, "log10_per_second": {"r²SCAN+rVV10": 1.7, "HSE06-D3(BJ)": 3.3, "rev-vdW-DF2": 2.6, "RPBE": 7.3, "ωB97M-V on a cluster": 2.6}, "spread_in_decades": 1.6}, {"celsius": 200, "log10_per_second": {"r²SCAN+rVV10": 4.3, "HSE06-D3(BJ)": 5.5, "rev-vdW-DF2": 5.0, "RPBE": 8.8, "ωB97M-V on a cluster": 5.0}, "spread_in_decades": 1.2}, {"celsius": 300, "log10_per_second": {"r²SCAN+rVV10": 6.0, "HSE06-D3(BJ)": 7.0, "rev-vdW-DF2": 6.6, "RPBE": 9.7, "ωB97M-V on a cluster": 6.6}, "spread_in_decades": 1.0}, {"celsius": 400, "log10_per_second": {"r²SCAN+rVV10": 7.2, "HSE06-D3(BJ)": 8.1, "rev-vdW-DF2": 7.7, "RPBE": 10.4, "ωB97M-V on a cluster": 7.7}, "spread_in_decades": 0.9}]}]}, "notes": ["Where two minima follow each other on the path, the saddle between them wasn't located. They can differ in conformation or in bonding.", "A separate search over sites and conformers found no product of this equation alone that lies more than 0.05 eV below this path's.", "HSE06-D3(BJ)'s exact exchange is on VASP's coarser grid (PRECFOCK = Fast). "], "states": {"about": "All of these are r²SCAN+rVV10's, unless a key names another method. An atom's number is its place in the cell, and a bonded neighbour is any atom within about 1.3 times the sum of the covalent radii, which at a saddle can be a mere contact. Energies count from the surface before the step, with any arriving gas far away. An imaginary wavenumber is from DFT's curvature along a direction that the optimiser's model gave, so its size is roughly a lower limit. Stiff vibrations are the harmonic ones above 1300 cm⁻¹, of the atoms around the reacting bonds alone. A slab's gap and edges are those of the whole thin slab at its k-points, surface states and underside included, so they aren't the material's own. Where a molecule has no bound empty level, its LUMO is a state of its box. The dipole is the whole cell's, and is positive where its positive end is on top. Bader's charges are from VASP's smooth valence density, in basins that critic2 found, and in tests lay up to 0.23 e from those of our DFT code (about 6% of Si's, and 10% of H's). ", "in_order": [{"state": "the surface before the step", "is": "a minimum", "lengths_Å": {"H102–F115": 2.0, "O98–H102": 0.96, "W112–F115": 1.86}, "stiff_vibrations_per_cm": [3791], "bonded_neighbours_Å": {"O98": "H102 0.96, Si74 1.62", "H102": "O98 0.96", "W112": "O105 1.83, F114 1.84, F116 1.84, F113 1.85, F115 1.86, F117 1.87", "F115": "W112 1.86"}, "bader_charges_e": {"O98": -1.49, "H102": 0.69, "W112": 3.39, "F115": -0.61}, "gap_eV": {"r²SCAN+rVV10": 3.35, "HSE06-D3(BJ)": 4.51}, "band_edges_from_the_vacuum_eV": {"r²SCAN+rVV10": {"highest_filled": -8.51, "lowest_empty": -5.16}, "HSE06-D3(BJ)": {"highest_filled": -9.41, "lowest_empty": -4.9}}, "dipole_e_Å": -0.3}, {"state": "the arriving gas", "is": "a molecule of CH₅N", "lengths_Å": {"N119–H123": 1.01}, "bonded_neighbours_Å": {"H123": "N119 1.01"}, "bader_charges_e": {"N119": -1.16, "H123": 0.39}, "homo_lumo_gap_eV": {"r²SCAN+rVV10": 5.5, "HSE06-D3(BJ)": 6.0}}, {"state": "the adsorbed complex", "is": "a minimum off the path, the lowest that was found with the gas whole, which may lie at another site", "energy_eV": -1.1, "lengths_Å": {"N119–H123": 1.02, "N119–W112": 2.28, "H123–W112": 2.69}, "bonded_neighbours_Å": {"W112": "O105 1.85, F113 1.87, F116 1.88, F115 1.89, F114 1.90, F117 1.91, N119 2.28", "H123": "N119 1.02"}, "bader_charges_e": {"W112": 3.31, "N119": -1.23, "H123": 0.49, "sum over the atoms from the gas": 0.26}, "gap_eV": {"r²SCAN+rVV10": 3.68, "HSE06-D3(BJ)": 4.89}, "dipole_e_Å": -0.1}, {"state": "the path's start", "is": "a minimum", "energy_eV": -0.82, "lengths_Å": {"W112–N119": 4.6, "H123–O98": 4.93, "H102–F115": 1.93, "N119–H123": 1.02, "O98–H102": 0.96, "W112–F115": 1.88}}, {"state": "saddle 1", "is": "a saddle", "energy_eV": -0.1, "lengths_Å": {"W112–N119": 3.18, "H123–O98": 2.83, "H102–F115": 1.74, "N119–H123": 1.02, "O98–H102": 0.97, "W112–F115": 1.91}, "angles_deg": {"H123–N119–W112": 80, "F115–W112–N119": 60, "N119–H123–O98": 107, "H102–O98–H123": 54, "O98–H102–F115": 166, "W112–F115–H102": 138}, "bonded_neighbours_Å": {"O98": "H102 0.97, Si74 1.61", "H102": "O98 0.97", "W112": "O105 1.83, F116 1.84, F113 1.85, F114 1.85, F117 1.86, F115 1.91", "F115": "W112 1.91", "H123": "N119 1.02"}, "bader_charges_e": {"O98": -1.51, "H102": 0.7, "W112": 3.36, "F115": -0.67, "N119": -1.23, "H123": 0.44}, "gap_eV": {"r²SCAN+rVV10": 2.38, "HSE06-D3(BJ)": 3.34}, "dipole_e_Å": -0.18}, {"state": "intermediate 1", "is": "a minimum", "energy_eV": -1.04, "lengths_Å": {"W112–N119": 2.26, "H123–O98": 1.97, "H102–F115": 1.74, "N119–H123": 1.02, "O98–H102": 0.97, "W112–F115": 1.97}, "bonded_neighbours_Å": {"O98": "H102 0.97, Si74 1.62", "H102": "O98 0.97", "W112": "F113 1.86, F116 1.86, F117 1.88, F114 1.89, F115 1.97, O105 1.87, N119 2.26", "F115": "W112 1.97", "H123": "N119 1.02"}, "bader_charges_e": {"O98": -1.51, "H102": 0.72, "W112": 3.32, "F115": -0.69, "N119": -1.2, "H123": 0.49}, "gap_eV": {"r²SCAN+rVV10": 4.08, "HSE06-D3(BJ)": 5.27}, "dipole_e_Å": -0.35}, {"state": "intermediate 2", "is": "a minimum", "energy_eV": -0.36, "lengths_Å": {"W112–N119": 2.14, "H123–O98": 1.63, "H102–F115": 1.28, "N119–H123": 1.06, "O98–H102": 1.1, "W112–F115": 5.03}}, {"state": "saddle 2", "is": "a saddle", "energy_eV": -0.31, "lengths_Å": {"W112–N119": 2.07, "H123–O98": 1.29, "H102–F115": 1.05, "N119–H123": 1.21, "O98–H102": 1.33, "W112–F115": 4.87}, "angles_deg": {"H123–N119–W112": 108, "F115–W112–N119": 61, "N119–H123–O98": 175, "H102–O98–H123": 120, "O98–H102–F115": 178, "W112–F115–H102": 50}, "imaginary_wavenumber_per_cm": 415, "bonded_neighbours_Å": {"O98": "Si74 1.61", "H102": "F115 1.05", "W112": "O105 1.82, F117 1.84, F116 1.85, F113 1.86, F114 1.86, N119 2.07", "F115": "H102 1.05", "H123": "N119 1.21"}, "bader_charges_e": {"O98": -1.46, "H102": 0.73, "W112": 3.28, "F115": -0.8, "N119": -1.3, "H123": 0.57}, "gap_eV": {"r²SCAN+rVV10": 2.83, "HSE06-D3(BJ)": 3.87}, "dipole_e_Å": -0.19}, {"state": "the path's end", "is": "a minimum", "energy_eV": -0.51, "lengths_Å": {"W112–N119": 1.96, "H123–O98": 0.99, "H102–F115": 0.98, "N119–H123": 1.81, "O98–H102": 1.49, "W112–F115": 4.88}, "bonded_neighbours_Å": {"O98": "H123 0.99, Si74 1.64", "H102": "F115 0.98", "W112": "O105 1.85, F113 1.86, F116 1.87, F117 1.87, F114 1.87, N119 1.96", "F115": "H102 0.98", "H123": "O98 0.99"}, "bader_charges_e": {"O98": -1.47, "H102": 0.77, "W112": 3.24, "F115": -0.81, "N119": -1.28, "H123": 0.66}, "gap_eV": {"r²SCAN+rVV10": 3.23, "HSE06-D3(BJ)": 4.21}, "dipole_e_Å": -0.55}, {"state": "the surface after the step", "is": "a minimum", "lengths_Å": {"W112–N119": 1.92, "H123–O98": 0.97, "N119–H123": 2.81}, "bonded_neighbours_Å": {"O98": "H123 0.97, Si74 1.61", "W112": "O105 1.85, F114 1.85, F113 1.86, F116 1.88, F117 1.96, N119 1.92", "H123": "O98 0.97"}, "bader_charges_e": {"O98": -1.54, "W112": 3.2, "N119": -1.24, "H123": 0.73}, "gap_eV": {"r²SCAN+rVV10": 3.22, "HSE06-D3(BJ)": 4.21}, "band_edges_from_the_vacuum_eV": {"r²SCAN+rVV10": {"highest_filled": -7.74, "lowest_empty": -4.53}, "HSE06-D3(BJ)": {"highest_filled": -8.47, "lowest_empty": -4.25}}, "dipole_e_Å": -0.38}, {"state": "the leaving gas", "is": "a molecule of HF", "lengths_Å": {"H102–F115": 0.92}, "stiff_vibrations_per_cm": [4043], "bonded_neighbours_Å": {"H102": "F115 0.92", "F115": "H102 0.92"}, "bader_charges_e": {"H102": 0.76, "F115": -0.76}, "homo_lumo_gap_eV": {"r²SCAN+rVV10": 9.72, "HSE06-D3(BJ)": 10.72}}]}, "structures": {"about": "Positions in Å of the reacting groups and the atoms that hold them, with the vacuum along +z. The slab is periodic in its plane, so two bonded atoms may be printed a cell apart. The minima and saddles are r²SCAN+rVV10's."}, "notes_on_the_results": {"doubts": ["Intermediate 2 lies 0.68 eV above intermediate 1. No path up to it was converged, so a higher saddle may lie there."]}, "run_times": ["search for the lowest product with the learned potential PET-MAD and D3(BJ), 2 runs (119 to 124 atoms): 458 to 751 s each on 16 vCPUs (AMD EPYC, Intel Xeon).", "first guesses at the step's saddles with the learned potential PET-MAD and D3(BJ), 2 runs (119 to 124 atoms): 485 to 653 s each on 16 vCPUs (AMD EPYC).", "relaxations with a learned potential, and not DFT, 3 runs (117 to 124 atoms): 26 to 68 s each on one shared H100.", "checks of the proposed structures with the learned potential PET-MAD and D3(BJ), 3 runs (119 to 124 atoms): 41 to 597 s each on 8 vCPUs (AMD EPYC).", "search for the step's paths with the learned potential PET-MAD and D3(BJ) (124 atoms): 6,764 s on 16 vCPUs (AMD EPYC).", "searches for saddles and their ends with a learned potential, and not DFT, 3 runs (124 atoms): 49 to 322 s each on one shared H100.", "single points of a molecule or a capped cluster in HSE06-D3(BJ), ωB97M-V, r²SCAN+rVV10, in a triple-zeta basis, in PySCF, 3 runs (2 to 14 atoms): 6 to 182 s each on 8 vCPUs (AMD EPYC).", "single points of a molecule or a capped cluster in HSE06-D3(BJ), ωB97M-V, r²SCAN+rVV10, in a triple-zeta basis, in PySCF, 6 runs (19 to 21 atoms): 175 to 246 s each on 16 vCPUs (AMD EPYC, Intel Xeon)."]}